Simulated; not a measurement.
{"formula": "BiVO4", "space_group": "Cmcm", "property": "lattice thermal conductivity", "of": {"temperature_K": 300}, "method": {"name": "harmonic phonons by finite displacements in r²SCAN", "program": "Our DFT code for the forces and phonopy 4.13 for the interpolation, with our own scripts for the force constants and sums", "known_error": "In our tests of r²SCAN, 11 of 136 crystals with a measured structure had an imaginary mode, and in 7 crystals whose lowest mode was at 20i to 73i cm⁻¹, VASP's lay within 9 cm⁻¹ of it."}, "notes": ["The vibrations are calculated without spin–orbit coupling, which can shift them with such heavy atoms.", "The remaining notes are on the crystal's structure and ground state.", "With spin–orbit coupling a gap in r²SCAN is usually too narrow, so it needn't be nearer the real one than the gap without."], "caution": "Some of these results are doubtful; see the notes after them.", "structure": {"cell": {"a": 5.887, "b": 8.804, "c": 7.422}, "sites": [["Bi", "4a", 0, 0, 0], ["V", "4c", 0, 0.3647, 0.25], ["O", "8f", 0, 0.2579, 0.0636], ["O", "8g", 0.2492, 0.4749, 0.25]], "relaxed_in": "r²SCAN", "starting_structure": "a calculated one from the Alexandria database"}, "values": {"conductivity_W_per_m_K": null}, "ground_state": {"method": "r²SCAN", "program": "our DFT code", "energy_above_hull_meV_per_atom": 55, "magnetic_order": "none"}, "notes_on_the_results": {"notes": ["No conductivity was calculated, since the Boltzmann equation needs every phonon to be real.", "There are imaginary modes at 4 of the 6 wavevectors that were calculated. The lowest calculated mode is 153i cm⁻¹ at Γ. It has 100% of its kinetic energy on O. O moves furthest. So the crystal would distort at 0 K, unless zero-point motion prevents it. Heat can make such a structure stable, which harmonic phonons can't show.", "The remaining notes are on the crystal's structure and ground state.", "The crystal lies 55 meV per atom above another structure of this formula, one from the Materials Project in space group I4_1/a.", "Without spin–orbit coupling, a wide gap in r²SCAN of an oxide of Bi is typically within about 10% of the measured edge of absorption."]}, "run_times": {"this_property": ["Our DFT code, r²SCAN single point (12 atoms, 192 k-points): 18 s on 4 vCPUs (AMD EPYC).", "Our DFT code, r²SCAN single point, 54 runs: from 11 s (12 atoms, 192 k-points) to 41 s (24 atoms, 96 k-points) on 16 vCPUs (AMD EPYC), summing to 21 min.", "Our DFT code, r²SCAN DFPT permittivity and Born charges with their ground state (12 atoms, 96 k-points, further k-points of its own for the field's response): 11 s on 16 vCPUs (AMD EPYC).", "phonopy, phonon spectrum and thermal properties from given force constants (12 atoms): 3 s on 4 vCPUs (AMD EPYC).", "phonopy, phonon density of states from given force constants (12 atoms): 2 s on 4 vCPUs (AMD EPYC).", "Together these used 5.7 vCPU-hours."]}}